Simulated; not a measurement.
{"formula": "PdH", "space_group": "Fm-3m", "property": "surface energy and work function", "of": {"face": "(1 1 0)", "termination": "PdH, with PdH at 1.45 Å beneath it as cut"}, "method": {"name": "r²SCAN on a slab", "program": "dft", "known_error": "In our r²SCAN tests, work functions were 0.2 eV too low on average and up to 0.7 (37 faces of 16 crystals), and five elements' mean surface energies within 21% of measurement; compounds' are untested."}, "notes": ["The surface stress is rough: in our test on one face of a metal, it went from 0.8 to 1.9 N/m with the mesh and the thickness.", "The cut breaks 50.4 Pd–Pd (2.90 Å) and 33.6 Pd–H (2.05 Å) bonds per nm², for the two new faces together.", "The slab is bare and stoichiometric. A learned potential (PET-OMat) chose its cut and starting positions, from which r²SCAN relaxed it, with its middle held. A reconstruction may have been missed, and no other thickness was tried.", "The remaining notes are on the crystal's structure and ground state.", "A real form can lie above another if it is made at high pressure or temperature. DFT can also misrank two forms, as r²SCAN puts rutile above anatase, and hcp Co above bcc.", "The competing phase PdH in space group F-43m has its ions in tetrahedra, and isn't the usual form, which is rock salt."], "caution": "Some of these results are doubtful; see the notes after them.", "structure": {"cell": {"a": 4.101}, "sites": [["Pd", "4a", 0, 0, 0], ["H", "4b", 0.5, 0.5, 0.5]], "relaxed_in": "r²SCAN", "starting_structure": "a measured one from the Crystallography Open Database", "slab": {"atoms": 22, "thickness_A": 15.9, "surface_cell": {"a": 2.9, "b": 4.1, "gamma": 90.0}}}, "values": {"surface_energy_J_per_m2": 1.14, "work_function_eV": 4.5, "tensile_surface_stress_averaged_over_directions_N_per_m": 0.7, "outer_atoms_move_out_from_slab_middle_A": {"Pd": -0.1, "H": -0.24}}, "ground_state": {"method": "r²SCAN", "program": "dft", "energy_above_hull_meV_per_atom": 51, "magnetic_order": "none"}, "notes_on_the_results": {"notes": ["Relaxed in a learned potential, the crystal itself gains a little by distorting, which may have lowered this surface energy by up to 0.06 J/m².", "The remaining notes are on the crystal's structure and ground state.", "The crystal lies 51 meV per atom above another structure of this formula, one from OQMD in space group F-43m."]}, "run_times": {"this_property": ["The learned potential PET-OMat, first guess at the structure, which DFT may not use (2 atoms): 7 s on 4 vCPUs (AMD EPYC).", "The learned potential PET-OMat, screening and relaxations of candidate slabs, 4 runs (at most 112 atoms): from 43 s (1 face) to 2.7 min (7 faces) on 16 vCPUs (AMD EPYC), summing to 5.4 min.", "r²SCAN relaxation in a fixed cell, 4 runs (cell with vacuum): from 15 s (16 atoms, 169 k-points, 3 steps) to 70 s (30 atoms, 78 k-points, 5 steps) on 16 vCPUs, summing to 2.3 min.", "r²SCAN single point, 5 runs: from 15 s (4 atoms, 6,555 k-points) to 2.2 min (60 atoms, 95 k-points, cell with vacuum) on 16 vCPUs, summing to 4.4 min.", "r²SCAN single point, 3 runs: from 18 s (2 atoms, 11,552 k-points) to 36 s (2 atoms, 11,970 k-points) on 4 vCPUs (Intel Xeon), summing to 75 s.", "Together these used 3.3 vCPU-hours.", "These runs were for 4 cuts of its faces together."]}}